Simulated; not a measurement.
{"formula": "K3YF6", "space_group": "P2_1/c", "property": "the electronic and static permittivities, Born charges and optical vibrations at Γ", "method": {"name": "the dielectric response, starting from the crystal as relaxed in PBEsol", "program": "our DFT code", "run_in": "PBEsol", "as_run": ["Our DFT code calculated the response to a field and the vibrations at Γ by perturbation theory in PBEsol, for the relaxed crystal."], "by_quantity": ["birefringence: PBEsol, of the electrons alone, at long wavelengths; in size", "refractive index: PBEsol, of the electrons alone, at long wavelengths"], "in_general": "Perturbation theory gives the electronic permittivity and, except in most magnets, the Born charges. Where it can't take the ground state's functional, another stands in. Harmonic vibrations give the ions' part. Against measurements, r²SCAN's electronic permittivity was typically 5% off (HSE06's 2%), at worst 31% high or 66% low, and the top frequency 3%. Across 120 crystals, r²SCAN's static permittivity was typically 4% off below 20, and 21% above. Our DFT code gives the electrons' response and force constants. A repeat uses VASP. Our own scripts take slopes where runs give only forces or Berry phases, impose symmetry and sum rules, find the modes, and apply Gonze and Lee's formulas."}, "notes": ["Our DFT code calculated the response to a field and the vibrations at Γ by perturbation theory in PBEsol, for the relaxed crystal."], "caution": "Some of these results are doubtful; see the notes after them.", "structure": {"cell": {"a": 6.283, "b": 6.538, "c": 10.853, "beta": 124.26}, "sites": [["K", "2a", 0, 0, 0], ["K", "4e", 0.2228, 0.0528, 0.742], ["Y", "2d", 0.5, 0, 0.5], ["F", "4e", 0.1715, 0.1793, 0.4498], ["F", "4e", 0.2499, 0.7333, 0.422], ["F", "4e", 0.3969, 0.0646, 0.2767]], "relaxed_in": "PBEsol", "starting_structure": "a calculated one from the Materials Project"}, "values": {"electronic_permittivity": 2.03, "static_permittivity": null, "refractive_index": 1.425, "birefringence": 0.009, "lowest_optical_vibration_at_Γ_in_cm⁻¹": 35, "highest_vibration_at_Γ_without_the_longitudinal_shift_in_cm⁻¹": 459, "highest_vibration_at_Γ_with_the_longitudinal_shift_in_cm⁻¹": 463}, "notes_on_the_results": {"notes": ["Electronic permittivity ε∞, with the ions held: 2.03 along b, and from 2.02 to 2.04 in the plane of a and c, with a mean of 2.03. Well below the gap and above the vibrations, the mean gives a refractive index of 1.425, and the birefringence is 0.009.", "Born charges in e, as means over directions: K1 +1.20, K2 +1.16, Y +3.35, F1 −1.15 (principal values −1.66, −0.91 and −0.88), F2 −1.15 (principal values −1.69, −0.90 and −0.85), F3 −1.14 (principal values −1.63, −0.97 and −0.83).", "The static permittivity is too unsure to count as a result. It rests on a polar vibration so soft, at 35 cm⁻¹, that a small error in the forces would change it by more than a fifth. As calculated, the static permittivity would be 8.32 along b, and from 6.97 to 23.4 in the plane of a and c, with a mean of 12.9. The polar vibrations' mean frequency, weighted by what each adds and taken over inverse squares, is only roughly 44 cm⁻¹.", "Optical vibrations at Γ, without the longitudinal shift, run from 35 to 459 cm⁻¹, and number 57. The lowest one's kinetic energy is 61% F, 24% K and 15% Y, and the highest one's 100% F. With the field that a long polar wave brings, the highest frequency in any direction is 463 cm⁻¹, and that vibration's kinetic energy is 70% F and 27% Y."], "on_the_method": {"caveats": ["The static permittivity is too unsure to count as a result. It rests on a polar vibration so soft, at 35 cm⁻¹, that a small error in the forces would change it by more than a fifth."]}}, "run_times": {"this_calculation": ["Our DFT code, PBEsol DFPT Γ-point phonons, permittivity and Born charges with their ground state (20 atoms, 24 k-points, further k-points of its own for the field's response): 19 s on 16 vCPUs (AMD EPYC)."]}}